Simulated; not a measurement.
{"formula": "V4W5Cr", "space_group": "P4/mmm", "property": "plasma frequency and Fermi velocity", "method": {"name": "r²SCAN", "program": "The DFT code and BoltzTraP2 26.3.1", "known_error": "In our tests on 28 metals, its plasma frequencies missed the measured ones by 13% in the median and were mostly too high, most of all in the magnets Fe and FeSn, at 1.7 and 2.6 times the measured."}, "notes": ["BoltzTraP2 interpolated the bands from 891 irreducible k-points. The sums over the Fermi surface are at 300 K, without spin–orbit coupling. The plasma frequency is Drude's, unscreened. All electrons are taken to have one mean free path λ, which isn't calculated. Correlations that make electrons heavier are left out.", "The remaining notes are on the crystal's structure and ground state.", "r²SCAN puts the magnetic metals Cr, Fe and Co too low in energy beside many of their compounds, so one that has been made can seem unstable, most of all where that element is among its competing phases."], "values": {"plasma_frequency_eV": 6.72, "rms_fermi_velocity_1e5_m_per_s": 6.67, "resistivity_times_mean_free_path_1e-16_ohm_m2": 8.1, "lowest_plasma_frequency_eV": 6.01, "highest_plasma_frequency_eV": 7.05, "resistivity_times_mean_free_path_along_best_axis_1e-16_ohm_m2": 7.26, "resistivity_times_mean_free_path_along_worst_axis_1e-16_ohm_m2": 10.5}, "structure": {"cell": {"a": 3.052, "c": 15.302}, "sites": [["V", "2g", 0, 0, 0.1006], ["V", "2g", 0, 0, 0.3013], ["W", "1c", 0.5, 0.5, 0], ["W", "2h", 0.5, 0.5, 0.2018], ["W", "2h", 0.5, 0.5, 0.403], ["Cr", "1b", 0, 0, 0.5]], "relaxed_in": "r²SCAN", "starting_structure": "a calculated one from the Alexandria database"}, "ground_state": {"method": "r²SCAN", "program": "dft", "energy_above_hull_meV_per_atom": 35, "magnetic_order": "none"}, "notes_on_the_results": {"notes": ["The plasma frequency is 7.05 eV in the ab plane and 6.01 along c, with a root mean square of 6.72. On their own k-mesh, these sums have 0.55 states per eV and atom at the Fermi level.", "The resistivity times λ is 7.26 × 10⁻¹⁶ Ω m² in the ab plane and 10.5 along c, with a harmonic mean of 8.10."]}, "run_times": {"this_property": ["r²SCAN single point with band energies (10 atoms, 324 k-points, bands at 63 k-points): 20 s on 4 vCPUs (AMD EPYC).", "r²SCAN single point with band energies, 6 runs (10 atoms, 324 k-points): from 8 s (bands at 144 k-points) to 17 s (bands at 891 k-points) on 16 vCPUs (AMD EPYC), summing to 83 s.", "BoltzTraP2, band interpolation and Boltzmann transport, 4 runs (10 atoms, 13 bands): from 10 s (63 irreducible k-points) to 22 s (891 irreducible k-points) on 4 vCPUs (AMD EPYC), summing to 59 s.", "Together these used 27 vCPU-minutes."]}}